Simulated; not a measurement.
{"formula": "TiVAl", "space_group": "P6_3/mmc", "property": "magnetic ground state among collinear orders", "method": {"name": "r²SCAN", "program": "dft", "known_error": "On metals of V to Ni other than oxides and halides in our tests, it told rightly whether a magnet has a net moment or is an antiferromagnet in 82 of 96, made strong magnets' net moments 14% too large on average, and gave moments to 13 of 22 that have no magnetic order. Its competing phases and elements may have used any of our builds. Put on one zero, their energies agreed within 0.13 meV per atom in nine of ten, but about one magnetic run in fifty ended in another state."}, "notes": ["The moments are spins alone, and a site's is that within a sphere whose radius is about 0.4 of its atom's shortest bond.", "Plain r²SCAN's moments in the antiferromagnetic metals that we tested were about right where the measured ones are large, but 1 to 2 μB too high where those are about 2 μB or less. Plain r²SCAN also gives moments, small or large, to many metals that have no magnetic order.", "r²SCAN's large moments on V made several metals' volumes over 5% too large in our tests."], "caution": "Some of these results are doubtful; see the notes after them.", "values": {"magnetic_order": "antiferromagnetic", "kind_of_order_is_decided_in_this_method": true, "net_moment_μB_per_formula_unit": 0.0, "site_moments_μB": {"V": [1.83, -1.83]}, "list_of_orders": [{"order": "the ground state's order (spins opposed in all of the V–V pairs at 3.74 Å)", "energy_meV_per_magnetic_atom": -141}, {"order": "Ti opposed to V (spins opposed in all of the Ti–V pairs at 2.91 Å and none of the V–V pairs at 3.74 Å) (0.5 μB on Ti and 0.7 μB on V)", "energy_meV_per_magnetic_atom": 0}, {"order": "spins opposed in 2/3 of the Ti–V pairs at 2.91 Å and 2/3 of the V–V pairs at 3.74 Å (0.2 μB on Ti and 0.8 μB on V)", "energy_meV_per_magnetic_atom": 17.2}]}, "structure": {"cell": {"a": 4.463, "c": 5.414}, "sites": [["Ti", "2a", 0, 0, 0], ["V", "2c", "1/3", "2/3", 0.25], ["Al", "2d", "1/3", "2/3", 0.75]], "relaxed_in": "r²SCAN", "starting_structure": "a calculated one from the Open Quantum Materials Database"}, "ground_state": {"method": "r²SCAN", "program": "dft", "energy_above_hull_meV_per_atom": 46}, "notes_on_the_results": {"notes": ["By their coarse meshes of k-points, the list's energies can be several meV off.", "Spins are opposed in all of the V–V pairs at 3.74 Å and in none at 4.46 Å. The spins form alternating (001) layers, 2.7 Å apart.", "This is the lowest state found from 16 collinear starts. The list's distances and energies, per V, are from rougher runs with fewer k-points, on one structure close to the final one. With the two compared states relaxed and with the full k-points, this state lies 119 meV per V below the state that parallel spins led to. Some spins of a parallel start turned over by themselves, so there is no relaxed parallel state to compare with."]}}